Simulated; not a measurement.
{"material": "amorphous SiO₂/largely crystalline HfO₂ with an oxide layer of 50% Li and 50% Ta", "family": "dipole layers between amorphous silica and largely crystalline hafnia", "design": {"dopant": "Li", "codopant": "Ta", "share": 50}, "added_cations_1e14_per_cm2": {"Li": 3.63, "Ta": 3.63}, "method": "Learned potentials made this structure. NEP89 quenched the two films, and PET-MAD relaxed them, and then, with every mass set to 25 u, melted the middle of the stack at 5000 K, held it at 3200 K for 4.5 ps, cooled it to 1400 K in 9 ps and then to 100 K, and relaxed it. r²SCAN at 500 eV (PAW, Γ point, dipole correction) then relaxed it for up to 12 steps, towards 0.12 eV/Å. Atoms tagged 0 stayed where the potentials put them, and those tagged 2 moved as one body. The undoped stacks' and crystalline oxides' values were calculated beforehand in the DFT code, with the same PAW files. A threshold shift is the vacuum step of a blank, which is the same stack with a layer of HfO₂, less this stack's.", "check_against_measurements": "This method missed its check: for six elements, differences between mean shifts were 0.32 V off, where 0.25 was allowed and predicting no change gives 0.44. That supports a large change's direction, and not its size. The other quantities are unchecked. No measured shift was compared for Li.", "limits": "There is no silicon channel, gate metal or fixed charge, and the layer was put at the interface by hand. The potentials have no explicit long-range electrostatics. PET-MAD's energies favour large dipoles more than r²SCAN's do, so it probably exaggerates differences between layers. The slab's free faces can set its gap. The melt's height is fixed by an assumed volume for each oxide, which the added thickness mostly repeats.", "note": "This is one small glass. Its step scatters from glass to glass by 0.6 to 1.2 V, depending on the layer, so only the mean of many is a prediction. A state's shares are as the DFT code divides it among the atoms, and another division would give other shares.", "zero_of_the_shifts": "The blank only adds HfO₂ to HfO₂, which should shift nothing, yet its vacuum step lies 0.26 ± 0.05 V from that of the stack with no layer, for an unknown cause. So the zero of these shifts is unsure by about that much, and those from the blank were mostly more negative than the measured ones.", "threshold_shift_of_all_cells_V": {"mean": -0.584, "standard_error": 0.069, "cells": 128, "mean_from_the_stack_with_no_layer": -0.319}, "r2SCAN": {"vacuum_step_hafnia_less_silica_eV": -0.964, "slab_gap_eV": 3.685, "highest_filled_state_shares": {"O": 0.95, "Si": 0.0, "Hf": 0.05, "Ta": 0.0, "Li": 0.0}, "lowest_empty_state_shares": {"O": 0.4, "Si": 0.01, "Hf": 0.11, "Ta": 0.48, "Li": 0.0}, "threshold_shift_V": 0.048, "largest_force_left_eV_per_angstrom": 0.531, "dopants": {"Li": {"effective_coordination_number": 3.22, "oxygen_bond_angstrom": 1.968, "share_of_its_oxygens_on_Si": 0.07, "share_of_its_oxygens_on_Hf": 0.86}, "Ta": {"effective_coordination_number": 4.13, "oxygen_bond_angstrom": 1.877, "share_of_its_oxygens_on_Si": 0.19, "share_of_its_oxygens_on_Hf": 0.75}}, "Si_O_Si_bridges": 43, "oxygens_on_one_Si": 10, "O_O_bonds": 0}, "structure_from_the_learned_potentials": {"cell_angstrom": [10.5, 10.5, 29.0], "elements": "O O O O O O O O O O Si O O Si O Si O Si Si Si O O Si O Si Si O O O O O O O O O Si Si Si Si O O O O Si Si Si Si O O O O O O Si O Si Si Si O Si Si O O O Si O O O O O O O O O Hf O O Hf O O O O Hf Hf O Hf Hf O O O O O O O Hf Hf Hf O O O Hf O O O O Hf O O O O O Hf Hf O O O O Hf O O O Hf Hf O O Hf Hf O O O Hf O Hf O O Hf Hf O Hf O Hf O O O O O Ta Li O Ta Ta O O O Li Li O O O Ta O O O Li", "tags": "11111101011001100110110011000111111010000000110010101101010001010100000021221212222211112112111112211221111222121222221121212211222221111121221111111111111111111111", "positions_angstrom": [[3.166, 4.562, 12.733], [3.279, 7.123, 13.102], [10.049, 9.937, 11.08], [1.577, 0.422, 9.758], [10.067, 4.947, 11.162], [8.531, 2.298, 12.802], [4.453, 9.65, 6.936], [0.176, 0.666, 13.279], [8.537, 1.467, 6.487], [8.64, 7.111, 10.848], [4.096, 5.856, 12.475], [7.376, 3.233, 5.174], [0.946, 4.693, 7.176], [1.745, 7.438, 13.573], [5.5, 0.253, 10.748], [6.876, 3.673, 9.097], [5.668, 2.308, 6.699], [4.724, 0.627, 13.95], [1.51, 1.946, 10.342], [7.638, 4.477, 6.215], [7.579, 4.704, 10.149], [6.973, 2.115, 9.581], [7.037, 1.801, 5.959], [3.736, 7.984, 8.994], [10.041, 2.075, 12.598], [0.075, 10.311, 9.615], [4.227, 7.091, 6.588], [0.634, 2.072, 6.767], [2.06, 8.692, 7.069], [9.456, 8.595, 13.078], [5.312, 5.574, 13.528], [4.357, 5.971, 10.862], [5.207, 9.798, 13.12], [0.057, 2.084, 11.051], [7.202, 7.354, 13.012], [10.15, 5.696, 7.199], [8.271, 8.12, 12.073], [1.544, 3.213, 7.505], [5.978, 0.838, 9.346], [6.539, 0.26, 5.582], [0.088, 8.867, 8.901], [5.784, 6.479, 8.564], [7.687, 3.846, 7.713], [4.573, 2.698, 7.825], [5.893, 9.502, 11.64], [4.857, 7.11, 9.799], [0.469, 8.68, 7.319], [9.09, 5.178, 6.074], [5.481, 8.152, 10.873], [5.279, 3.87, 8.739], [1.61, 7.692, 15.153], [10.352, 9.984, 6.544], [2.627, 2.134, 11.481], [0.06, 9.684, 12.59], [9.738, 0.863, 8.674], [10.376, 4.915, 12.758], [5.798, 6.813, 6.957], [8.94, 5.631, 10.2], [4.536, 1.378, 8.781], [9.944, 0.983, 7.073], [3.575, 8.362, 7.406], [7.499, 9.473, 11.65], [6.461, 5.6, 6.128], [0.841, 6.149, 13.143], [6.073, 9.755, 6.798], [4.936, 2.068, 13.258], [9.519, 5.755, 8.693], [6.605, 8.215, 6.647], [3.15, 3.108, 7.164], [6.627, 10.364, 8.214], [1.504, 2.949, 9.093], [10.481, 7.232, 6.802], [4.636, 1.232, 22.009], [6.875, 4.492, 15.239], [1.134, 7.953, 23.398], [1.132, 9.207, 21.815], [7.301, 9.541, 15.484], [6.383, 5.368, 22.298], [3.674, 8.992, 16.031], [1.136, 6.481, 22.011], [6.382, 3.994, 23.768], [8.13, 9.209, 21.816], [9.884, 5.37, 22.298], [4.636, 2.701, 23.4], [8.938, 5.127, 13.487], [4.394, 2.57, 17.28], [7.939, 6.384, 19.602], [9.736, 5.573, 20.196], [8.133, 6.484, 22.008], [6.308, 2.043, 17.584], [1.003, 1.267, 19.047], [1.137, 3.956, 21.818], [5.525, 4.506, 17.353], [6.318, 0.078, 20.159], [2.997, 2.737, 13.276], [4.909, 9.098, 19.707], [1.217, 9.706, 19.548], [2.886, 1.554, 23.826], [2.883, 3.995, 23.777], [5.876, 9.505, 17.737], [8.083, 9.562, 19.594], [9.879, 1.555, 23.825], [2.886, 6.805, 23.826], [6.642, 8.007, 19.937], [8.032, 2.104, 15.665], [4.795, 5.204, 15.523], [0.96, 1.749, 16.188], [6.383, 9.245, 23.774], [8.134, 1.237, 22.0], [4.634, 6.484, 22.007], [1.608, 7.76, 19.278], [9.881, 0.119, 22.299], [4.481, 5.484, 18.958], [6.382, 6.802, 23.825], [9.884, 6.805, 23.824], [4.64, 9.208, 21.813], [4.631, 3.956, 21.817], [2.883, 0.119, 22.298], [3.992, 3.32, 19.03], [9.868, 10.216, 20.232], [1.133, 1.232, 22.015], [2.23, 0.156, 16.081], [4.635, 7.953, 23.398], [3.479, 5.939, 16.842], [2.884, 9.246, 23.767], [8.134, 2.703, 23.394], [2.206, 7.542, 17.069], [6.166, 5.372, 20.046], [8.134, 3.961, 21.812], [6.388, 1.552, 23.823], [8.133, 7.953, 23.399], [9.882, 3.996, 23.77], [6.386, 0.116, 22.298], [2.823, 5.378, 20.128], [0.691, 6.322, 17.43], [0.978, 5.856, 19.335], [7.503, 3.761, 17.057], [8.944, 7.934, 18.823], [1.134, 2.705, 23.402], [1.343, 9.465, 17.424], [2.885, 5.367, 22.303], [9.879, 9.246, 23.771], [4.181, 7.498, 18.718], [8.039, 5.48, 17.863], [5.905, 7.047, 15.671], [5.385, 0.53, 15.448], [5.572, 8.868, 16.031], [9.414, 6.983, 17.166], [3.085, 10.184, 20.112], [7.621, 6.143, 14.401], [7.33, 0.659, 16.532], [3.835, 3.403, 15.462], [0.515, 3.41, 13.186], [9.1, 2.944, 17.986], [4.996, 2.582, 20.481], [7.206, 2.797, 13.822], [1.269, 3.949, 18.479], [1.432, 8.853, 12.801], [8.454, 0.161, 17.886], [0.379, 2.463, 17.846], [8.692, 6.952, 15.512], [3.363, 0.94, 17.384], [3.082, 0.708, 14.231], [2.268, 3.29, 20.007]]}, "structure_after_r2SCAN": {"cell_angstrom": [10.5, 10.5, 29.0], "elements": "O O O O O O O O O O Si O O Si O Si O Si Si Si O O Si O Si Si O O O O O O O O O Si Si Si Si O O O O Si Si Si Si O O O O O O Si O Si Si Si O Si Si O O O Si O O O O O O O O O Hf O O Hf O O O O Hf Hf O Hf Hf O O O O O O O Hf Hf Hf O O O Hf O O O O Hf O O O O O Hf Hf O O O O Hf O O O Hf Hf O O Hf Hf O O O Hf O Hf O O Hf Hf O Hf O Hf O O O O O Ta Li O Ta Ta O O O Li Li O O O Ta O O O Li", "tags": "11111101011001100110110011000111111010000000110010101101010001010100000021221212222211112112111112211221111222121222221121212211222221111121221111111111111111111111", "positions_angstrom": [[3.393, 4.368, 13.03], [3.29, 6.972, 12.997], [9.969, 9.932, 11.032], [1.587, 0.38, 9.728], [10.136, 4.852, 11.111], [8.607, 2.062, 12.785], [4.453, 9.65, 6.936], [0.36, 0.529, 13.17], [8.537, 1.467, 6.487], [8.713, 7.037, 10.905], [4.14, 5.711, 12.411], [7.376, 3.233, 5.174], [0.946, 4.693, 7.176], [1.757, 7.35, 13.408], [5.56, 0.16, 10.724], [6.876, 3.673, 9.097], [5.668, 2.308, 6.699], [4.633, 0.387, 13.942], [1.55, 1.908, 10.3], [7.638, 4.477, 6.215], [7.601, 4.682, 10.157], [6.966, 2.115, 9.586], [7.037, 1.801, 5.959], [3.736, 7.984, 8.994], [10.115, 1.924, 12.556], [0.066, 10.309, 9.599], [4.227, 7.091, 6.588], [0.634, 2.072, 6.767], [2.06, 8.692, 7.069], [9.514, 8.55, 13.083], [5.465, 5.456, 13.309], [4.269, 5.849, 10.784], [5.164, 9.61, 13.08], [0.096, 2.015, 11.009], [7.296, 7.181, 13.085], [10.15, 5.696, 7.199], [8.296, 8.002, 12.15], [1.544, 3.213, 7.505], [5.978, 0.838, 9.346], [6.539, 0.26, 5.582], [0.088, 8.867, 8.901], [5.784, 6.479, 8.564], [7.687, 3.846, 7.713], [4.573, 2.698, 7.825], [5.892, 9.386, 11.62], [4.817, 7.046, 9.784], [0.469, 8.68, 7.319], [9.09, 5.178, 6.074], [5.476, 8.021, 10.885], [5.279, 3.87, 8.739], [1.486, 7.91, 14.917], [10.352, 9.984, 6.544], [2.686, 2.128, 11.398], [0.108, 9.567, 12.457], [9.738, 0.863, 8.674], [10.42, 4.773, 12.714], [5.798, 6.813, 6.957], [8.981, 5.583, 10.209], [4.536, 1.378, 8.781], [9.944, 0.983, 7.073], [3.575, 8.362, 7.406], [7.487, 9.328, 11.722], [6.461, 5.6, 6.128], [0.892, 5.99, 13.138], [6.073, 9.755, 6.798], [4.863, 1.828, 13.248], [9.519, 5.755, 8.693], [6.605, 8.215, 6.647], [3.15, 3.108, 7.164], [6.627, 10.364, 8.214], [1.504, 2.949, 9.093], [10.481, 7.232, 6.802], [4.6, 0.328, 21.785], [6.833, 3.982, 15.009], [1.098, 7.05, 23.175], [1.095, 8.304, 21.591], [6.958, 9.138, 15.199], [6.346, 4.465, 22.074], [3.647, 8.557, 15.866], [1.1, 5.578, 21.787], [6.346, 3.09, 23.544], [8.094, 8.306, 21.592], [9.847, 4.467, 22.074], [4.599, 1.798, 23.176], [8.974, 4.89, 13.411], [4.246, 1.854, 16.962], [7.954, 5.609, 19.428], [9.76, 4.772, 19.951], [8.097, 5.581, 21.784], [6.22, 1.475, 17.509], [0.852, 0.639, 18.943], [1.1, 3.052, 21.595], [5.253, 3.946, 17.06], [6.233, -0.804, 19.965], [2.884, 2.47, 13.293], [4.847, 8.224, 19.465], [1.172, 9.028, 19.336], [2.849, 0.65, 23.602], [2.847, 3.091, 23.553], [5.773, 8.825, 17.606], [8.03, 8.781, 19.353], [9.843, 0.652, 23.602], [2.849, 5.902, 23.602], [6.562, 7.144, 19.664], [7.879, 1.545, 15.503], [4.618, 4.648, 15.101], [0.512, 0.924, 15.975], [6.347, 8.342, 23.55], [8.098, 0.333, 21.776], [4.598, 5.58, 21.783], [1.605, 7.065, 19.05], [9.845, -0.784, 22.075], [4.53, 4.577, 18.92], [6.346, 5.899, 23.601], [9.847, 5.901, 23.6], [4.603, 8.305, 21.59], [4.594, 3.053, 21.593], [2.847, -0.784, 22.074], [3.954, 2.546, 18.815], [9.798, 9.418, 20.008], [1.096, 0.328, 21.791], [1.894, -0.543, 15.698], [4.599, 7.05, 23.174], [3.223, 5.718, 15.78], [2.848, 8.343, 23.543], [8.097, 1.8, 23.171], [2.194, 6.997, 16.9], [6.232, 4.462, 19.883], [8.097, 3.058, 21.589], [6.352, 0.649, 23.599], [8.097, 7.05, 23.176], [9.846, 3.093, 23.546], [6.35, -0.787, 22.074], [2.762, 4.589, 19.911], [0.747, 5.687, 17.147], [0.984, 5.134, 19.071], [7.326, 3.178, 16.84], [8.948, 7.162, 18.668], [1.097, 1.801, 23.179], [1.28, 8.861, 17.295], [2.848, 4.463, 22.079], [9.842, 8.343, 23.547], [4.093, 6.576, 18.334], [7.957, 4.838, 17.643], [5.877, 6.408, 15.647], [5.204, 0.387, 15.484], [5.461, 8.196, 15.892], [9.424, 6.285, 17.012], [3.078, 9.394, 19.874], [7.551, 5.766, 14.325], [7.17, 0.139, 16.415], [3.537, 2.883, 15.341], [0.588, 3.266, 13.146], [8.945, 2.318, 17.787], [4.906, 1.634, 20.214], [7.177, 2.383, 13.727], [1.183, 3.24, 18.135], [1.449, 8.658, 12.454], [8.331, -0.562, 17.676], [0.196, 1.741, 17.642], [8.57, 6.581, 15.482], [2.914, 0.481, 17.025], [2.984, 0.379, 14.085], [2.112, 2.345, 19.666]]}, "run_times": ["melt and quench of 2 cells with the learned potential PET-MAD, 64 runs (164 atoms): 1,994 to 6,087 s each on 4 vCPUs (AMD EPYC, Intel Xeon).", "r²SCAN relaxation, 128 runs (164 atoms): 133 to 857 s each on 16 vCPUs (AMD EPYC, Intel Xeon).", "HSE06 single point, 4 runs (164 atoms): 592 to 781 s each on 16 vCPUs (AMD EPYC, Intel Xeon)."]}